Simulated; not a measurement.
{"formula": "AgBi2SbO6", "space_group": "R3", "property": "piezoelectric response", "method": {"name": "r²SCAN, from the Berry phases and stresses of strained cells, the Born charges and the vibrations at Γ, at 0 K", "program": "dft", "known_error": "In our tests of r²SCAN on three crystals like wurtzite, d₃₃ was 2 to 20% from the measured one, and a soft crystal's coefficients, or those whose electrons' and atoms' parts largely cancel, can be much further off."}, "notes": ["The coefficients are the independent ones of one domain, in Voigt's notation, with x along a and y in the plane of a and b. e is for a held strain, and d for a free crystal. Both change sign in the inverted crystal.", "The values leave out spin–orbit coupling.", "The remaining notes are on the crystal's structure and ground state.", "r²SCAN puts Cu's and Ag's filled d levels too high, so such a compound's gap is typically 0.8 to 1.5 eV too narrow, and can close.", "With spin–orbit coupling a gap in r²SCAN is usually too narrow, so it needn't be nearer the real one than the gap without."], "values": {"largest_longitudinal_e_C_per_m2": null, "largest_longitudinal_d_pC_per_N": null, "largest_shear_d_pC_per_N": null, "size_of_hydrostatic_d_pC_per_N": null, "largest_longitudinal_g_mV_m_per_N": null, "largest_thickness_coupling_k2_percent": null, "largest_shear_thickness_coupling_k2_percent": null, "largest_clamped_film_e31f_C_per_m2": null, "largest_harvesting_figure_GPa": null, "e_C_per_m2": null, "d_pC_per_N": null}, "structure": {"cell": {"a": 5.919, "c": 14.529}, "sites": [["Ag", "3a", 0, 0, 0], ["Bi", "3a", 0, 0, 0.2413], ["Bi", "3a", 0, 0, 0.7535], ["Sb", "3a", 0, 0, 0.4536], ["O", "9b", -0.003, 0.7442, 0.3583], ["O", "9b", 0.0143, 0.4111, 0.1855]], "relaxed_in": "r²SCAN", "starting_structure": "a calculated one from the Alexandria database"}, "ground_state": {"method": "r²SCAN", "program": "dft", "energy_above_hull_meV_per_atom": 71, "magnetic_order": "none"}, "notes_on_the_results": {"notes": ["No reliable coefficients were found. With the atoms free, the lowest eigenvalue of the elastic constants, which counts a shear's constant twice, is −20.6 GPa, and still −16.9 GPa with the vibrations and strains stiffened by their likely error, so in this method the structure is mechanically unstable. The lowest eigenvalue belongs to a strain in the proportions ε₄ = 0.5, ε₅ = 0.1, ε₆ = 1, with x along a and y in the plane of a and b. What the strained cells gave in r²SCAN follows. Those numbers are for a cell that is held in this shape, and don't count as results. Elastic constants, with the atoms free and no field: C₁₁ = 147, C₁₂ = 152, C₁₃ = 37.6, C₃₃ = 70.0, C₄₄ = 21.0, C₁₄ = −3.0 and C₁₅ = 15.0 GPa. Piezoelectric stress coefficients, with x along a and y in the plane of a and b: e₁₁ = −1.48, e₁₄ = −1.01, e₁₅ = 1.23, e₂₂ = 1.70, e₃₁ = 1.76 and e₃₃ = 1.56 C/m²."]}, "run_times": {"this_property": ["r²SCAN DFPT Γ-point phonons, permittivity and Born charges with their ground state (10 atoms, 4×4×4 k-mesh, further k-points of its own for the field's response): 30 s on 16 vCPUs (Intel Xeon).", "r²SCAN single point with Berry-phase polarisation, 5 runs (10 atoms, 5×5×5 k-mesh): 13 to 29 s each on 4 vCPUs (Intel Xeon), summing to 1.9 min.", "Together these used 16 vCPU-minutes."]}}